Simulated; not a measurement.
{"formula": "Ga4Al2O9", "space_group": "P-3c1", "property": "relaxed structure and formation energy", "method": {"name": "r²SCAN", "program": "dft", "known_error": "On oxides and halides in our tests, it missed measured formation enthalpies by 0.07 eV per atom and volumes by 1% on average. Its competing phases and elements may have used any of our builds. Put on one zero, their energies agreed within 0.13 meV per atom in nine of ten, but about one magnetic run in fifty ended in another state."}, "notes": ["A learned potential took the relaxation's first steps, and DFT finished it. No distortion of lower symmetry was looked for, except any that an order of spins or orbitals brings, so the crystal may be unstable against one.", "The hull is built from a list of measured and predicted phases of these elements, in the same method. Most of those were relaxed by a learned potential and then loosely by DFT, which in a few left the potential's cell as it was.", "A label such as Ga1 counts that element's sites, in the structure's order.", "The formation energy is relative to α-Ga, fcc Al and O₂ molecules.", "Our list of phases has no other structure of this formula, so none was compared.", "The gap in r²SCAN is typically 20 to 30% too narrow, by our tests."], "structure": {"cell": {"a": 4.91, "c": 13.298}, "sites": [["Ga", "4d", "1/3", "2/3", 0.0228], ["Ga", "4d", "1/3", "2/3", 0.3121], ["Al", "4c", 0, 0, 0.1482], ["O", "6f", 0.2948, 0, 0.25], ["O", "12g", 0.0287, 0.3517, 0.9153]], "relaxed_in": "r²SCAN", "before_relaxation": {"source": "a calculated one from the Alexandria database", "space_group": "P-3c1", "cell": {"a": 4.975, "c": 13.458}, "sites": [["Ga", "4d", "1/3", "2/3", 0.0236], ["Ga", "4d", "1/3", "2/3", 0.3117], ["Al", "4c", 0, 0, 0.148], ["O", "6f", 0.2934, 0, 0.25], ["O", "12g", 0.0291, 0.3511, 0.9152]]}}, "values": {"formation_energy_eV_per_atom": -2.474, "energy_above_hull_meV_per_atom": 20, "cohesive_energy_eV_per_atom": 5.41, "band_gap_eV": 4.49, "gap_is_direct": false, "least_direct_gap_eV": 4.64, "density_g_per_cm3": 5.7, "volume_Å3_per_atom": 9.26, "magnetic_order": "none", "dimensions_of_bonding": 3, "is_polar": false, "nearest_neighbours_Å": {"Al–O": 1.86, "Ga–O": 1.92}, "neighbours": {"Ga1": "6 O (3 at 1.92 and 3 at 2.09 Å) [GaO₆ octahedron, angles 78 to 103°]", "Ga2": "6 O (3 at 1.92 and 3 at 2.05 Å) [GaO₆ octahedron, angles 80 to 103°]", "Al": "6 O (3 at 1.86 and 3 at 1.98 Å) [AlO₆ octahedron, angles 78 to 101°]", "O1": "2 Ga at 1.92 Å and 2 Al at 1.98 Å", "O2": "1 Al at 1.86 Å and 3 Ga (1 at 1.92, 1 at 2.05 and 1 at 2.09 Å)"}, "shortest_distances_of_other_pairs_Å": {"Al–Al": 2.71, "Ga–Ga": 2.8, "Ga–Al": 2.88}, "lowest_mixture_of_other_formulas": [{"formula": "Ga2O3", "space_group": "C2/m", "share_of_atoms": 0.667, "formation_energy_eV_per_atom": -2.087, "structure_is_from": "the Materials Project"}, {"formula": "Al2O3", "space_group": "R-3c", "share_of_atoms": 0.333, "formation_energy_eV_per_atom": -3.308, "structure_is_from": "the Materials Project"}], "energy_above_that_mixture_meV_per_atom": 20}, "notes_on_the_results": {"notes": ["Through its 6 O, Ga1 shares a face with 1 Ga, edges with 3 Ga, and corners with 3 Ga (Ga–O–Ga 129°) and 6 Al. Through its 6 O, Ga2 shares a face with 1 Ga, edges with 3 Al, and corners with 6 Ga (Ga–O–Ga 117 to 129°) and 3 Al. Through its 6 O, Al shares a face with 1 Al, edges with 3 Ga, and corners with 9 Ga.", "No moments survive from a start with parallel spins.", "The band gap is indirect, from a point near k = (0.14, 0.14, 0) to Γ. The least direct gap lies at Γ. Here k is in the reciprocal axes of the conventional cell."]}, "run_times": {"relaxation_and_ground_state": ["The learned potential PET-MAD, first guess at the structure, which DFT may not use (30 atoms): 12 s on 4 vCPUs (AMD EPYC).", "r²SCAN single point, 2 runs (30 atoms): 19 s (144 k-points) and 22 s (50 k-points, spin-polarised) on 4 vCPUs (Intel Xeon).", "r²SCAN relaxation (30 atoms, 50 k-points, 5 steps): 20 s on 4 vCPUs (Intel Xeon 6975P-C).", "r²SCAN single point with band energies, 3 runs (30 atoms, 50 k-points): from 6 s (bands at 8 k-points) to 33 s (bands at 52 k-points) on 4 vCPUs, summing to 52 s.", "Together these used 8.3 vCPU-minutes."]}}